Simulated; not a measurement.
{"title": "A matched pair for the selective deposition of Ru: RuO₄, with Hhfac as the inhibitor, on Cu(111) and on SiOCH", "precursor": "RuO₄ [ruthenium tetroxide]", "inhibitor": "Hhfac [hexafluoroacetylacetone (enol)]", "co-reactant": "H₂ [hydrogen]", "series": ["Selective deposition: RuO₄ [ruthenium tetroxide], after each inhibitor, on two surfaces. The first is bare Cu(111), and the second is methylated amorphous SiO₂ (a model of SiOCH), with 2.8 Si–CH₃ and 1.4 OH per nm²"], "method": "Plane-wave PAW DFT, on periodic slabs. Learned potentials quenched any glass and proposed the poses and paths, and r²SCAN+rVV10 refined the lowest, so it gives the structures, bond lengths and charges. The other functionals' energies are single points on those structures, with hybrids only where the slab has a gap. A lower pose or path may exist, and only a few sorts of first reaction were searched. On a layer those were up to three sorts at what is left of the surface, and one attack on the inhibitor.", "known_errors": "Such calculations failed our test of whether they predict a measured selectivity. A kinetic rule, which we fixed beforehand, turned their energies into a call of growth on one surface, on the other, or with no selectivity. It was right for 22 of 50 published cases (44%), where always saying “no selectivity” is right for 25. Of the 25 selective cases it got 6 and had 3 backwards, and it called 9 of the other 25 selective. Where all the functionals agreed it was right for 19 of 38. On 24 further cases it got 11, as does that same guess. This tests the slabs, the energies and that rule together, and says nothing of any one energy's accuracy. The simpler comparisons of rates that are given here weren't tested themselves, and neither they nor the methods' agreement should be read as a forecast of whether or where a film grows. Each surface is one small, ideal patch, which is taken to stay as it is. A rate is that of the most reactive site that was found, however scarce, so a face with few such sites can seem as reactive as one with many. Steps, grain boundaries, dirt, later reactions, the precursor's decomposition in the gas and the growth of nuclei are left out, so a ratio of first steps' rates isn't a film's selectivity. This method's transition states missed our check against measurements: r²SCAN+rVV10 put 18 of 19, mostly of small molecules on silicon and metals, lower against the gas than experiments do, and was off by 0.38 eV on average (76% of their mean size, or 3.7 decades in a rate at 250 °C), and rev-vdW-DF2 by 0.30 eV (59%). A second check judged r²SCAN+rVV10's mean errors by pass marks that we fixed beforehand. Its measurements are mostly of small molecules, and its desorptions mostly of weakly bound ones, near 200 K. The 55 free-energy barriers to desorption from metals were 22% off, mostly too high, which passes, but is no better than guessing one value for all (rev-vdW-DF2 was 30% off, mostly too low, and misses). Without Au and Ag r²SCAN+rVV10's error is 32%, which would miss. The 31 on bare oxides and graphite were 18% off, which passes (rev-vdW-DF2 was 29% off, and misses). The 20 prefactors of desorption were 1.5 decades off, mostly too high, which only just passes, but is no better than guessing one value for all. The 16 free-energy barriers to a first reaction on metals were 26% off, mostly too low, which misses (rev-vdW-DF2 was 26% off, mostly too low, and misses). The 14 free-energy barriers to a layer's decomposition on metals were 51% off, mostly too high, which misses, and is no better than guessing one value for all (rev-vdW-DF2 was 50% off, and misses). The worst was four times too high, in a perfect layer that left its fragments no free site, and 3 more layers gave no value. The 10 chances that a precursor reacts at a collision were 4.2 decades off, too high in 8, which misses, and is no better than guessing one value for all (rev-vdW-DF2 was 4.0 decades off, too high in 8, and misses). About half of those references are our estimates from the dose that saturates a face, whereas the calculation is for its best site. The 12 chances that H₂ or CH₄ reacts at a collision with a metal were 1.6 decades off, too high in 12, which passes (rev-vdW-DF2 was 1.0 decades off, too high in 10, and passes). The 43 full layers' densities were 27% off, which misses. On metals the outcome was right for 42 of 43 molecules that react on heating, and 18 of 27 that leave whole, which misses. Another 5 of its slowest cases hadn't ended. No rate was checked for a precursor of Mo, Ru or Hf, on a native oxide, or for any precursor on a layer. The SiOCH slab may not be in its lowest form. ", "definitions": "Energies are electronic ones, in eV, with no zero-point term. A binding energy, a top and a reaction energy count from the surface and the molecule apart, and are negative where they lie lower. A reaction's top is its highest saddle, or what stands in for one, and its products may lie higher still. Its barrier is that top above the whole molecule's bound state, as it's given. No barrier was searched between that state and the gas or a path's start, so the desorption barrier is taken as the binding's size. A reaction's values are those of the site where its path was followed, and its product may lie lower at another. A table of the fastest reaction's rates takes each method's own fastest at each temperature. But on a layer each reaction's way in from the gas was followed too, and gives the top where it's the harder step. A layer's loss counts from the intact layer, with any co-reactant apart. It's that of one of the better-held molecules, so a weaker one may go sooner, and the last ones later. A method that has no value for it is given r²SCAN+rVV10's in the fates. Those and the uptakes are a freshly dosed layer's, before any co-reactant. A star marks what is bound to the surface, and ·H a molecule or ligand that has taken up a hydrogen.", "rates": {"about": "Rates are by transition-state theory, from each named method's energies on r²SCAN+rVV10's structures, with a value for each temperature. The spread is the range of the methods' logarithms. rev-vdW-DF2 and optB88-vdW are close kin, so their agreement shows little. Gases are ideal, with their translation, rigid rotation, symmetry number and spin. Calculated vibrations are r²SCAN+rVV10's harmonic ones, of the whole molecule and of the surface's light atoms that it engages. A small imaginary one counts as real, and any under 50 cm⁻¹ is raised to that. Vibrations from the clean face are r²SCAN+rVV10's harmonic ones for the same sort of state without the inhibitor, so they leave out any entropy that crowding takes. Estimated vibrations come from a rule of ours, which turns a gas's rigid motions into soft vibrations and is fitted to calculated ones, so their prefactors are only typical ones. On 919 calculated states, most of them outside that fit, it misses the free energy's thermal part by 12% on average (about 13-fold in a rate at 280 °C), and by far more with bulky ligands, so it's shifted to match a like calculated state where there is one. Every site is taken to cover 0.2 nm², to match the calculated one, to ignore its neighbours and to trap each molecule that strikes it while it's empty. Desorption follows from that by detailed balance. “At once” marks a constant over kT/h, about 10¹³ s⁻¹, where this theory fails and no spread is given. A reaction's rate is how fast an unreacted site is converted for good, if that were its only reaction. A product can fall back until its by-product leaves, or until a further step uses it up, which is assumed to take a second. Only the time that a site spends unreacted is counted, so a rate can exceed that step's. A layer's group that leaves as a molecule counts as lost only once it's in the gas. An H atom that splits off an arriving molecule on a metal is assumed not to return. The rate includes the wait for a molecule, so it can't exceed the collisions, and methods that all reach that limit may still differ on the barrier. Tunnelling, other conformers and a weakly bound molecule's free gliding are left out, so the spread isn't the whole error. These are single steps on an ideal face, and not rates of growth.", "celsius": [150, 250, 350], "pressures_Pa": {"precursor": 10, "inhibitor": 100, "co-reactant": 100}}, "surfaces": {"Cu(111)": {"is": "bare Cu(111)", "work_function_eV": {"r²SCAN+rVV10": 4.93}}, "SiOCH": {"is": "methylated amorphous SiO₂ (a model of SiOCH), with 2.8 Si–CH₃ and 1.4 OH per nm²", "note": "This is one patch of 1.5 nm² of one glass, whose sites differ from each other and from other patches'. It has strained small rings, and hollows about 5 Å deep. Its methyls are all on top, where a real low-k film also has them inside, and often pores.", "slab's_band_edges_from_the_vacuum_eV": {"r²SCAN+rVV10": {"highest_filled": -7.73, "lowest_empty": -1.43}, "HSE06-D3(BJ)": {"highest_filled": -8.57, "lowest_empty": -1.24}}}}, "precursor_on_the_clean_surfaces": {"Cu(111)": {"cell": "0.88 nm², 64 atoms before the gas, 4×4 k-points and 540 eV", "whole_molecule": {"held_by": "9 bonds between its O and the face's Cu and 1 bond between its Ru and the face's Cu", "shortest_distances_Å": {"its O to the face's Cu": 1.97, "its Ru to the face's Cu": 2.66}, "its_most_stretched_bond": "Ru–O, by 14%", "bader_charge_of_the_bound_molecule_e": -1.94, "binding_energy_eV": {"r²SCAN+rVV10": -3.62, "rev-vdW-DF2": -2.58, "optB88-vdW": -2.7, "spread": "1.04 eV (29%)"}, "vibrations": "calculated", "desorption": {"log10_prefactor_per_second_at_250_C": 16.9, "log10_rate_constant_per_second": {"r²SCAN+rVV10": [-25.5, -17.4, -11.9], "rev-vdW-DF2": [-13.1, -7.3, -3.5], "optB88-vdW": [-14.5, -8.4, -4.4], "spread": [12.4, 10.1, 8.4]}}}, "fastest_reaction_by_r²SCAN+rVV10_at_250_C": {"equation": "RuO₄ → RuO₃* + O*", "doubts": ["Some of these results are doubtful; see the notes after them."], "sort": "scission of its Ru–O bond", "lengths_at_its_top_Å": {"Ru–O, parting": 2.71}, "bader_charge_of_the_gas's_atoms_at_its_end_e": -2.28, "barrier_eV": {"r²SCAN+rVV10": 0.81, "rev-vdW-DF2": 0.79, "optB88-vdW": 0.8, "spread": "0.02 eV (2%)"}, "top_eV": {"r²SCAN+rVV10": -2.81, "rev-vdW-DF2": -1.79, "optB88-vdW": -1.9, "spread": "1.02 eV (36%)"}, "reaction_energy_eV": {"r²SCAN+rVV10": -3.31, "rev-vdW-DF2": -2.19, "optB88-vdW": -2.28, "spread": "1.12 eV (34%)"}, "vibrations": "calculated", "log10_prefactor_per_second_at_250_C": 13.0, "notes_on_the_results": {"doubts": ["By r²SCAN+rVV10 at 250 °C its product mostly falls back, so its rate rests on the assumed further step, and would be higher if that is quicker, as when its parts move apart on the metal or one of them desorbs.", "One of its bonds parts where no saddle was located, so its saddle is that of another stage.", "Its reaction energy is that of a lower form of the product, to which no way was calculated."]}}, "log10_rate_of_the_fastest_reaction_per_site_per_second": {"r²SCAN+rVV10": [-3.0, -2.3, -1.9], "rev-vdW-DF2": [-3.9, -3.1, -2.5], "optB88-vdW": [-4.2, -3.3, -2.7], "spread": [1.2, 1.0, 0.8]}}, "SiOCH": {"cell": "1.45 nm², 109 atoms before the gas, 1×1 k-points and 540 eV", "doubts": ["Some of these results are doubtful; see the notes after them."], "whole_molecule": {"held_by": "1 hydrogen bond between its O and the face's H", "shortest_distances_Å": {"its O to the face's H": 2.04}, "bader_charge_of_the_bound_molecule_e": -0.03, "binding_energy_eV": {"r²SCAN+rVV10": -0.6, "rev-vdW-DF2": -0.48, "optB88-vdW": -0.69, "HSE06-D3(BJ)": -0.7, "ωB97M-V": -0.58, "spread": "0.22 eV (37%)"}, "vibrations": "calculated", "desorption": {"log10_prefactor_per_second_at_250_C": 15.4, "log10_rate_constant_per_second": {"r²SCAN+rVV10": [9.5, 10.7, 11.4], "rev-vdW-DF2": [11.0, 11.9, 12.5], "optB88-vdW": [8.5, 9.8, 10.7], "HSE06-D3(BJ)": [8.4, 9.8, 10.6], "ωB97M-V": [9.8, 10.9, 11.6], "spread": [2.6, 2.1, 1.9]}}}, "fastest_reaction_by_r²SCAN+rVV10_at_250_C": {"equation": "C–H* + RuO₄ → C–(RuO₄·H)*", "doubts": ["Some of these results are doubtful; see the notes after them."], "sort": "addition of the face's C–H to two of its oxo ligands", "lengths_at_its_top_Å": {"C–H, parting": 1.49, "H–O, forming": 1.12, "O–C, forming": 2.27}, "bader_charge_of_the_gas's_atoms_at_its_end_e": -1.21, "barrier_eV": {"r²SCAN+rVV10": 1.39, "rev-vdW-DF2": 1.3, "optB88-vdW": 1.37, "HSE06-D3(BJ)": 1.3, "ωB97M-V": 1.37, "spread": "0.09 eV (6%)"}, "top_eV": {"r²SCAN+rVV10": 0.78, "rev-vdW-DF2": 0.83, "optB88-vdW": 0.68, "HSE06-D3(BJ)": 0.6, "ωB97M-V": 0.79, "spread": "0.23 eV (29%)"}, "reaction_energy_eV": {"r²SCAN+rVV10": -1.36, "rev-vdW-DF2": -1.07, "optB88-vdW": -1.23, "HSE06-D3(BJ)": -2.16, "ωB97M-V": -2.54, "spread": "1.47 eV (108%)"}, "vibrations": "calculated", "log10_prefactor_per_second_at_250_C": 11.5, "notes_on_the_results": {"doubts": ["Its reaction energy is that of a lower form of the product, to which no way was calculated."]}}, "log10_rate_of_the_fastest_reaction_per_site_per_second": {"r²SCAN+rVV10": [-8.9, -7.2, -6.0], "rev-vdW-DF2": [-9.5, -7.7, -6.4], "optB88-vdW": [-7.7, -6.3, -5.2], "HSE06-D3(BJ)": [-6.7, -5.4, -4.5], "ωB97M-V": [-9.0, -7.3, -6.1], "spread": [2.8, 2.3, 1.9]}, "other_reactions": [{"equation": "O–H* + RuO₄ → O–RuO₃(OH)*", "r²SCAN+rVV10": {"top_eV": 0.74, "reaction_energy_eV": 0.54}, "notes_on_the_results": {"doubts": ["At 250 °C its product mostly falls back."]}}], "notes_on_the_results": {"doubts": ["The search for poses also met a reacted state at about -1.7 eV in r²SCAN+rVV10, below the bound molecule and every product on the surface that is given. No path to it is given, so the molecule may be held more firmly than these values and rates suggest."]}}}, "inhibitor_on_the_clean_surfaces": {"Cu(111)": {"cell": "0.88 nm², 64 atoms before the gas, 4×4 k-points and 570 eV", "whole_molecule": {"held_by": "2 bonds between its C and the face's Cu and 2 bonds between its O and the face's Cu", "shortest_distances_Å": {"its C to the face's Cu": 2.02, "its O to the face's Cu": 2.09}, "its_most_stretched_bond": "C–O, by 10%", "bader_charge_of_the_bound_molecule_e": -1.05, "binding_energy_eV": {"r²SCAN+rVV10": -0.82, "rev-vdW-DF2": -0.12, "optB88-vdW": -0.27, "spread": "0.70 eV (85%)"}, "vibrations": "calculated", "desorption": {"log10_prefactor_per_second_at_250_C": 18.2, "log10_rate_constant_per_second": {"r²SCAN+rVV10": [8.9, 10.7, 11.9], "rev-vdW-DF2": ["at once", "at once", "at once"], "optB88-vdW": ["at once", "at once", "at once"]}}}, "fastest_reaction_by_r²SCAN+rVV10_at_250_C": {"equation": "Hhfac → hfac* + H*, by O–H scission", "doubts": ["Some of these results are doubtful; see the notes after them."], "sort": "scission of its O–H bond", "lengths_at_its_top_Å": {"O–H, parting": 1.29}, "bader_charge_of_the_gas's_atoms_at_its_end_e": -1.14, "barrier_eV": {"r²SCAN+rVV10": 0.84, "rev-vdW-DF2": 0.52, "optB88-vdW": 0.48, "spread": "0.36 eV (43%)"}, "top_eV": {"r²SCAN+rVV10": 0.01, "rev-vdW-DF2": 0.4, "optB88-vdW": 0.21, "spread": "0.39 eV"}, "vibrations": "calculated", "log10_prefactor_per_second_at_250_C": 14.1, "notes_on_the_results": {"doubts": ["By r²SCAN+rVV10 at 250 °C its H could return within a second, so its rate holds only if that H is carried off."]}}, "log10_rate_of_the_fastest_reaction_per_site_per_second": {"r²SCAN+rVV10": [2.1, 1.8, 1.7], "rev-vdW-DF2": [-2.6, -1.9, -1.4], "optB88-vdW": [-0.3, -0.1, 0.1], "spread": [4.7, 3.7, 3.1]}, "other_reactions": [{"equation": "Hhfac → C₅HF₆O₂* + H*, by C–H scission", "r²SCAN+rVV10": {"top_eV": 0.76}}]}, "SiOCH": {"cell": "1.45 nm², 109 atoms before the gas, 1×1 k-points and 570 eV", "whole_molecule": {"held_by": "1 hydrogen bond between its O and the face's H", "shortest_distances_Å": {"its O to the face's H": 1.85}, "bader_charge_of_the_bound_molecule_e": -0.01, "binding_energy_eV": {"r²SCAN+rVV10": -0.86, "rev-vdW-DF2": -0.74, "optB88-vdW": -1.03, "HSE06-D3(BJ)": -0.78, "ωB97M-V": -0.88, "spread": "0.29 eV (34%)"}, "vibrations": "calculated", "desorption": {"log10_prefactor_per_second_at_250_C": 18.2, "log10_rate_constant_per_second": {"r²SCAN+rVV10": [9.3, 11.0, 12.2], "rev-vdW-DF2": [10.8, 12.2, "at once"], "optB88-vdW": [7.3, 9.4, 10.8], "HSE06-D3(BJ)": [10.3, 11.8, 12.8], "ωB97M-V": [9.1, 10.8, 12.0], "spread": [3.5, 2.8, null]}}}, "fastest_reaction_by_r²SCAN+rVV10_at_250_C": {"equation": "OH* + Hhfac → hfac* + H₂O", "sort": "condensation of its O–H with the face's O–H group", "lengths_at_its_top_Å": {"O–H, parting": 3.23, "Si–O, parting": 2.75, "H–O, forming": 0.96, "Si–O, forming": 1.69}, "barrier_eV": {"r²SCAN+rVV10": 1.11, "rev-vdW-DF2": 1.18, "optB88-vdW": 1.17, "HSE06-D3(BJ)": 1.2, "ωB97M-V": 1.05, "spread": "0.15 eV (14%)"}, "top_eV": {"r²SCAN+rVV10": 0.25, "rev-vdW-DF2": 0.44, "optB88-vdW": 0.13, "HSE06-D3(BJ)": 0.41, "ωB97M-V": 0.17, "spread": "0.31 eV (124%)"}, "reaction_energy_with_the_by_product_in_the_gas_eV": {"r²SCAN+rVV10": 0.18, "rev-vdW-DF2": 0.28, "optB88-vdW": -0.03, "HSE06-D3(BJ)": 0.2, "ωB97M-V": 0.01, "spread": "0.31 eV (172%)"}, "desorption_barrier_of_the_by_product_eV": {"r²SCAN+rVV10": 0.25, "rev-vdW-DF2": 0.17, "optB88-vdW": 0.23, "HSE06-D3(BJ)": 0.17, "ωB97M-V": 0.23, "spread": "0.08 eV (32%)"}, "vibrations": "calculated", "log10_prefactor_per_second_at_250_C": 12.6}, "log10_rate_of_the_fastest_reaction_per_site_per_second": {"r²SCAN+rVV10": [-4.8, -4.0, -3.5], "rev-vdW-DF2": [-7.1, -5.9, -5.0], "optB88-vdW": [-3.5, -2.9, -2.5], "HSE06-D3(BJ)": [-6.8, -5.6, -4.8], "ωB97M-V": [-3.9, -3.3, -2.8], "spread": [3.6, 3.0, 2.5]}, "other_reactions": [{"equation": "Hhfac → hfac* + H*, by O–H scission, opening one of the face's Si–O bonds", "r²SCAN+rVV10": {"top_eV": 0.83}, "notes_on_the_results": {"doubts": ["At 250 °C its product mostly falls back."]}}]}}, "inhibitor_layers": {"Cu(111)": {"form": "a layer of C₅HO₂F₆ from Hhfac, held by O–Cu bonds (Hhfac → C₅HO₂F₆* + ½ H₂)", "molecules_in_the_cell": 4, "molecules_per_nm2": 2.7, "height_Å": 5.1, "bonds_to_the_face": {"O–Cu": {"for_each_molecule": 2.8, "mean_Å": 2.11}}, "share_of_the_face_hidden_from_above": 0.97, "widest_opening_from_above_Å": 0.8, "widest_opening_with_one_missing_Å": 3.9, "energy_of_adding_the_first_eV": {"r²SCAN+rVV10": -0.8, "rev-vdW-DF2": -0.25, "optB88-vdW": -0.47, "spread": "0.55 eV (69%)"}}, "SiOCH": {"form": "a layer of C₅HO₂F₆ from Hhfac, held by O–Si bonds, in place of some of the face's OH (Hhfac + OH* → C₅HO₂F₆* + H₂O)", "doubts": ["Some of these results are doubtful; see the notes after them."], "molecules_in_the_cell": 1, "molecules_per_nm2": 0.7, "height_Å": 3.3, "bonds_to_the_face": {"O–Si": {"for_each_molecule": 1.0, "mean_Å": 1.65}}, "share_of_the_face_hidden_from_above": 0.3, "widest_opening_from_above_Å": 7.9, "face's_protons_left_in_the_cell": {"O–H": 1}, "energy_of_adding_the_first_eV": {"r²SCAN+rVV10": 0.1, "rev-vdW-DF2": 0.21, "optB88-vdW": -0.06, "HSE06-D3(BJ)": 0.13, "ωB97M-V": -0.07, "spread": "0.28 eV (280%)"}, "loss_by_H₂": {"equation": "C₅HF₆O₂* + H₂ → Hhfac + H*", "top_eV": {"r²SCAN+rVV10": 1.61, "rev-vdW-DF2": 1.55, "optB88-vdW": 1.62, "HSE06-D3(BJ)": 1.6, "ωB97M-V": 1.87, "spread": "0.32 eV (20%)"}, "reaction_energy_with_the_by_product_in_the_gas_eV": {"r²SCAN+rVV10": 0.98, "rev-vdW-DF2": 0.77, "optB88-vdW": 1.09, "HSE06-D3(BJ)": 0.81, "ωB97M-V": 1.08, "spread": "0.32 eV (33%)"}, "vibrations": "calculated", "log10_rate_per_molecule_per_second": {"r²SCAN+rVV10": [-18.1, -14.2, -11.5], "rev-vdW-DF2": [-17.5, -13.6, -11.0], "optB88-vdW": [-18.3, -14.3, -11.6], "HSE06-D3(BJ)": [-18.1, -14.1, -11.5], "ωB97M-V": [-21.3, -16.7, -13.7], "spread": [3.8, 3.1, 2.7]}}, "notes_on_the_results": {"doubts": ["By r²SCAN+rVV10 this form wouldn't be taken up in 100 s at 100 Pa and then stay for a second, between 100 and 300 °C, so the layer may not form.", "The layer that we call full hides 30% of the face, not counting the face's own groups, and has an opening 7.9 Å wide. Molecules in another form might fill that."]}}}, "precursor_on_a_full_layer": {"Cu(111)": {"cell": "1.48 nm², with 164 atoms in the slab and its layer, 2×2 k-points and a cutoff of 570 eV", "doubts": ["Some of these results are doubtful; see the notes after them."], "not_searched": ["No further reaction was searched, since in the learned potential the precursor reacts freely with the face itself."], "whole_molecule": {"held_by": "bonding of its O to the face's Cu and bonding of its Ru to the face's Cu", "shortest_distances_Å": {"its O to the face's Cu": 1.95}, "height_of_its_Ru_above_the_undisturbed_layer's_highest_heavy_atom_Å": -3.1, "bader_charge_of_the_bound_molecule_e": -1.95, "binding_energy_eV": {"r²SCAN+rVV10": -3.74, "rev-vdW-DF2": -2.46, "optB88-vdW": -2.66, "spread": "1.28 eV (34%)"}, "vibrations": "estimated", "desorption": {"log10_prefactor_per_second_at_250_C": 17.0, "log10_rate_constant_per_second": {"r²SCAN+rVV10": [-27.4, -18.9, -13.2], "rev-vdW-DF2": [-12.2, -6.6, -2.8], "optB88-vdW": [-14.5, -8.5, -4.4], "spread": [15.2, 12.3, 10.4]}}}, "fastest_reaction_by_r²SCAN+rVV10_at_250_C": {"equation": "RuO₄ → RuO₃* + O*", "doubts": ["Some of these results are doubtful; see the notes after them."], "sort": "scission of its Ru–O bond", "lengths_at_its_top_Å": {"Ru–O, parting": 2.5}, "barrier_eV": {"r²SCAN+rVV10": 0.95, "rev-vdW-DF2": 1.03, "optB88-vdW": 1.06, "spread": "0.11 eV (12%)"}, "top_eV": {"r²SCAN+rVV10": -2.79, "rev-vdW-DF2": -1.43, "optB88-vdW": -1.61, "spread": "1.36 eV (49%)"}, "reaction_energy_eV": {"r²SCAN+rVV10": -2.98, "rev-vdW-DF2": -1.59, "optB88-vdW": -1.77, "spread": "1.39 eV (47%)"}, "vibrations": "from the clean face and estimated", "log10_prefactor_per_second_at_250_C": 13.2, "notes_on_the_results": {"doubts": ["By r²SCAN+rVV10 at 250 °C its product mostly falls back, so its rate rests on the assumed further step, and would be higher if that is quicker.", "Its saddle wasn't followed down to the reactants and the products.", "The search moved inhibitors by up to 3.2 Å across the face, and the energies include that. No barrier to those moves was calculated, so the layer may block more than this shows."]}}, "log10_rate_of_the_fastest_reaction_per_site_per_second": {"r²SCAN+rVV10": [-9.0, -7.1, -5.8], "rev-vdW-DF2": [-10.3, -8.2, -6.7], "optB88-vdW": [-10.4, -8.3, -6.9], "spread": [1.4, 1.2, 1.1]}, "notes_on_the_results": {"doubts": ["The search moved inhibitors by up to 3.3 Å across the face, and the energies include that. No barrier to those moves was calculated, so the layer may block more than this shows."]}}, "SiOCH": "It wasn't calculated, since this layer isn't shown to stay at any of these temperatures, by any of the methods."}, "precursor_on_a_layer_with_one_molecule_missing": {"Cu(111)": {"cell": "1.48 nm², with 150 atoms in the slab and its layer, 2×2 k-points and a cutoff of 570 eV", "not_searched": ["No further reaction was searched, since in the learned potential the precursor reacts freely with the face itself."], "whole_molecule": {"held_by": "bonding of its O to the face's Cu and bonding of its Ru to the face's Cu", "shortest_distances_Å": {"its O to the face's Cu": 1.96}, "height_of_its_Ru_above_the_undisturbed_layer's_highest_heavy_atom_Å": -2.5, "bader_charge_of_the_bound_molecule_e": -1.93, "binding_energy_eV": {"r²SCAN+rVV10": -3.76, "rev-vdW-DF2": -2.63, "optB88-vdW": -2.82, "spread": "1.13 eV (30%)"}, "vibrations": "estimated", "desorption": {"log10_prefactor_per_second_at_250_C": 17.0, "log10_rate_constant_per_second": {"r²SCAN+rVV10": [-27.6, -19.1, -13.3], "rev-vdW-DF2": [-14.2, -8.2, -4.2], "optB88-vdW": [-16.4, -10.0, -5.7], "spread": [13.4, 10.9, 9.1]}}}, "fastest_reaction_by_r²SCAN+rVV10_at_250_C": {"equation": "RuO₄ → RuO₃* + O*", "doubts": ["Some of these results are doubtful; see the notes after them."], "sort": "scission of its Ru–O bond", "lengths_at_its_top_Å": {"Ru–O, parting": 2.27}, "barrier_eV": {"r²SCAN+rVV10": 0.69, "rev-vdW-DF2": 0.62, "optB88-vdW": 0.66, "spread": "0.07 eV (10%)"}, "top_eV": {"r²SCAN+rVV10": -3.07, "rev-vdW-DF2": -2.01, "optB88-vdW": -2.16, "spread": "1.06 eV (35%)"}, "reaction_energy_eV": {"r²SCAN+rVV10": -3.27, "rev-vdW-DF2": -2.12, "optB88-vdW": -2.28, "spread": "1.15 eV (35%)"}, "vibrations": "from the clean face and estimated", "log10_prefactor_per_second_at_250_C": 13.2, "notes_on_the_results": {"doubts": ["By r²SCAN+rVV10 at 250 °C its product mostly falls back, so its rate rests on the assumed further step, and would be higher if that is quicker, as when its parts move apart on the metal or one of them desorbs.", "Its saddle wasn't followed down to the reactants and the products.", "The search moved inhibitors by up to 2.3 Å across the face, and the energies include that. No barrier to those moves was calculated, so the layer may block more than this shows."]}}, "log10_rate_of_the_fastest_reaction_per_site_per_second": {"r²SCAN+rVV10": [-5.7, -4.5, -3.6], "rev-vdW-DF2": [-6.0, -4.7, -3.8], "optB88-vdW": [-6.2, -4.9, -4.0], "spread": [0.5, 0.4, 0.4]}}, "SiOCH": "It wasn't calculated, since this layer isn't shown to stay at any of these temperatures, by any of the methods."}, "comparison": {"about": "These are calculated steps on ideal slabs, and no forecast of whether or where a film grows, even where the methods agree. A rule that we built on such steps called 22 of 50 published cases of selective deposition rightly (44%), where always saying “no selectivity” gets 25. What follows comes from the same states as the rates above. The precursor's uptake is how often an empty site gains it for at least a second. Where the bound molecule stays that long, every collision is assumed to count, less any that a calculated saddle before that state turns back. Otherwise it's the collisions times the chance of its likeliest reaction that leaves its central atom there. It has a range where a product can fall back or carry that atom off, or where the whole molecule, if it ignored its neighbours, would fill most sites but leaves within a second, as the further step that uses that state up takes a second or no time. Where r²SCAN+rVV10 has a by-product leave within that second, its calculated exit is the further step, and gives no range. By our own criterion the inhibitor stays where a lone molecule takes the layer's form within 100 s at 100 Pa, and then can't return to the gas within a second. A form that loses an H to a metal, or an acidic one to a bare metallic nitride's N or a metal's adsorbed O (whose hop to the metal is assumed), stays instead unless it's over 0.2 eV uphill in free energy, with that H adsorbed or gone as H₂ at 0.1 Pa, and always where we lack the H's energy. The layer is then taken to be complete, unless heat removes one of its molecules, or takes one over the top of a scission on a metal (other than a β hydrogen's), within a second, which may only thin it, and the precursor then has no rate. Nor has it where a form that wouldn't last crosses such a top, or loses one of two fragments other than H, sooner than it returns to the gas. Otherwise, where no form stays the surface is taken to be clean, though a few molecules may still break there, and where only another form does, whose layer wasn't calculated, the precursor has no rate. A layer is full by our own cut-off on what a further molecule gains, and a missing molecule's site is as it was before the inhibitor came. Further bonds, cross-links and reactions of a molecule's leftover ligands are left out, and only a few sorts of loss were searched. A form that has given off a by-product is assumed not to return, though on a hydroxylated oxide it might, by taking a neighbouring OH's proton.", "the_inhibitor's_fate": {"Cu(111)": {"note": "These leave out its decomposition, which has no calculated rate.", "r²SCAN+rVV10": ["stays unless it decomposes", "stays unless it decomposes", "stays unless it decomposes"], "rev-vdW-DF2": ["reacts too slowly to stay", "doesn't stay", "doesn't stay"], "optB88-vdW": ["stays unless it decomposes", "stays unless it decomposes", "stays unless it decomposes"]}, "SiOCH": {"r²SCAN+rVV10": ["reacts too slowly to stay", "reacts too slowly to stay", "reacts too slowly to stay"], "rev-vdW-DF2": ["reacts too slowly to stay", "reacts too slowly to stay", "reacts too slowly to stay"], "optB88-vdW": ["reacts too slowly to stay", "reacts too slowly to stay", "reacts too slowly to stay"], "HSE06-D3(BJ)": ["reacts too slowly to stay", "reacts too slowly to stay", "reacts too slowly to stay"], "ωB97M-V": ["reacts too slowly to stay", "reacts too slowly to stay", "reacts too slowly to stay"]}}, "log10_of_the_precursor's_uptake_on_Cu(111)_over_that_on_SiOCH": {"without the inhibitor": {"r²SCAN+rVV10": [13.2, 11.5, 10.2], "rev-vdW-DF2": [13.8, 11.9, 10.6], "optB88-vdW": [12.0, 10.5, 9.5], "spread": [1.8, 1.4, 1.1]}}, "at_250_C": {"the inhibitor": "By r²SCAN+rVV10, on Cu(111) the inhibitor stays unless it decomposes, and on SiOCH it reacts too slowly to stay. On Cu(111) the layer's form lasts only if the H that it loses is carried off. On Cu(111) no rate is given for the layer's loss by heat or H₂. On SiOCH the inhibitor would react in about 10^4.0 s, so a longer dose or a slightly lower barrier would leave some of it. By rev-vdW-DF2, on Cu(111) it doesn't stay.", "without the inhibitor": "By r²SCAN+rVV10, on Cu(111) the precursor binds by 3.6 eV and stays, and is assumed to be taken up at every collision, which is an upper limit, as any barrier on its way in is left out. On SiOCH the precursor is taken up by reacting (C–H* + RuO₄ → C–(RuO₄·H)*), at about 10^-7 s⁻¹. On SiOCH a reaction whose path wasn't found could be faster. Its calculated uptake is at least tenfold faster on Cu(111) by all 3 methods."}}, "run_times": {"about": "Measured hours of all the calculations that this pair draws on, most of which other records share. A card is a GPU.", "programs": ["dft", "dft", "PET-MAD-S 1.6.0", "dft-python", "simple-dftd3 1.7"], "r²SCAN+rVV10": {"core_hours": 1556.83}, "rev-vdW-DF2": {"core_hours": 151.62}, "optB88-vdW": {"core_hours": 198.26}, "HSE06-D3(BJ)": {"core_hours": 3.6, "card_hours": 0.13}, "ωB97M-V": {"core_hours": 6.49, "card_hours": 0.33}, "searches, and other runs": {"core_hours": 589.72, "card_hours": 0.22}}}